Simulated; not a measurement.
{"formula": "Ti3AlC", "space_group": "Pm-3m", "property": "surface energy and work function", "of": {"face": "(1 1 0)", "terminations": ["TiAlC, with 2 Ti at 1.47 Å beneath it as cut", "2 Ti, with TiAlC at 1.47 Å beneath it as cut"]}, "method": {"name": "r²SCAN on a slab", "program": "dft", "known_error": "In our r²SCAN tests, work functions were 0.2 eV too low on average and up to 0.7 (37 faces of 16 crystals), and five elements' mean surface energies within 21% of measurement; compounds' are untested."}, "notes": ["The surface stress is rough: in our test on one face of a metal, it went from 0.8 to 1.9 N/m with the mesh and the thickness.", "The cut breaks 24.4 Ti–Al (2.95 Å), 24.4 Ti–Ti (2.95 Å) and 8.1 Ti–C (2.08 Å) bonds per nm², for the two new faces together.", "The slab's two sides differ, so its energy and stress are their means, and any pair of numbers is in the order of the terminations.", "The slab is bare and stoichiometric. A learned potential (PET-OMat) chose its cut and starting positions, from which r²SCAN relaxed it, with its middle held. A reconstruction may have been missed, and no other thickness was tried."], "structure": {"cell": {"a": 4.167}, "sites": [["Ti", "3c", 0, 0.5, 0.5], ["Al", "1a", 0, 0, 0], ["C", "1b", 0.5, 0.5, 0.5]], "relaxed_in": "r²SCAN", "starting_structure": "a calculated one from the Materials Project", "slab": {"atoms": 25, "thickness_A": 14.7, "surface_cell": {"a": 4.17, "b": 5.89, "gamma": 90.0}}}, "values": {"mean_surface_energy_J_per_m2": 2.74, "work_function_eV": [3.61, 3.23], "mean_tensile_surface_stress_averaged_over_directions_N_per_m": 2.1, "outer_atoms_move_out_from_slab_middle_A": [{"Ti": 0.17, "Al": -0.22, "C": -0.01}, {"Ti": -0.11}]}, "ground_state": {"method": "r²SCAN", "program": "dft", "energy_above_hull_meV_per_atom": 0, "magnetic_order": "none"}, "notes_on_the_results": {"notes": ["Another cut of this face gives 2.59 J/m²."]}, "run_times": {"this_property": ["The learned potential PET-OMat, screening and relaxations of candidate slabs, 3 runs (at most 112 atoms): from 33 s (1 face) to 2.0 min (7 faces) on 16 vCPUs (AMD EPYC), summing to 3.3 min.", "r²SCAN relaxation in a fixed cell, 5 runs (cell with vacuum): from 25 s (20 atoms, 81 k-points, 4 steps) to 13 min (60 atoms, 28 k-points, 6 steps) on 16 vCPUs, summing to 20 min.", "r²SCAN single point, 6 runs: from 34 s (20 atoms, 169 k-points, cell with vacuum) to 88 s (60 atoms, 60 k-points, cell with vacuum) on 16 vCPUs, summing to 5.6 min.", "r²SCAN single point, 3 runs (5 atoms): from 20 s (2,704 k-points) to 41 s (2,860 k-points) on 4 vCPUs (Intel Xeon), summing to 89 s.", "Together these used 7.7 vCPU-hours.", "These runs were for 5 cuts of its faces together."]}}